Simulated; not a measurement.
{"formula": "K3BiCd2O6", "space_group": "C2/m", "property": "relaxed structure and formation energy", "method": {"name": "r²SCAN", "program": "dft", "known_error": "On oxides and halides in our tests, it missed measured formation enthalpies by 0.07 eV per atom and volumes by 1% on average. Its competing phases and elements may have used any of our builds. Put on one zero, their energies agreed within 0.13 meV per atom in nine of ten, but about one magnetic run in fifty ended in another state."}, "notes": ["A learned potential took the relaxation's first steps, and DFT finished it. No distortion of lower symmetry was looked for, except any that an order of spins or orbitals brings, so the crystal may be unstable against one.", "The values with spin–orbit coupling rest on a further run, with no atom moved. All the others leave it out. In our tests on four compounds of Pb, formation energies lay 0.12 eV per atom below measured enthalpies on average without the coupling, and 0.03 below with it.", "The hull is built from a list of measured and predicted phases of these elements, in the same method. Most of those were relaxed by a learned potential and then loosely by DFT, which in a few left the potential's cell as it was.", "Without spin–orbit coupling, which lowers free atoms of Tl, Pb, Bi and Po, the cohesive energy is too high.", "A label such as K1 counts that element's sites, in the structure's order.", "The formation energy is relative to bcc K, rhombohedral Bi, hcp Cd and O₂ molecules.", "Our list of phases has no other structure of this formula, so none was compared.", "The gap of an oxide of Zn, Cd, In or tetravalent Sn in r²SCAN is often half the real one."], "values": {"formation_energy_eV_per_atom": -1.427, "energy_above_hull_meV_per_atom": 0, "cohesive_energy_eV_per_atom": 3.43, "band_gap_eV": 1.6, "gap_is_direct": false, "least_direct_gap_eV": 1.74, "density_g_per_cm3": 5.87, "volume_Å3_per_atom": 15.25, "magnetic_order": "none", "formation_energy_with_spin_orbit_eV_per_atom": -1.388, "band_gap_with_spin_orbit_eV": 1.62, "least_direct_gap_with_spin_orbit_eV": 1.75, "dimensions_of_bonding": 3, "is_polar": false, "nearest_neighbours_Å": {"Bi–O": 2.15, "Cd–O": 2.35, "K–O": 2.66}, "neighbours": {"K1": "6 O (4 at 2.66 and 2 at 2.83 Å) [KO₆ octahedron, angles 72 to 108°]", "K2": "6 O (2 at 2.67, 2 at 2.71 and 2 at 2.78 Å) [KO₆ octahedron, angles 71 to 105°]", "Bi": "6 O at 2.15 Å [BiO₆ octahedron, angles 87 to 93°]", "Cd": "6 O (2 at 2.35 and 4 at 2.37 Å) [CdO₆ octahedron, angles 77 to 98°]", "O1": "1 Bi at 2.15 Å, 2 Cd at 2.37 Å and 3 K (2 at 2.71 and 1 at 2.83 Å)", "O2": "1 Bi at 2.15 Å, 2 Cd at 2.35 and 2.37 Å and 3 K (1 at 2.66, 1 at 2.67 and 1 at 2.78 Å)"}, "shortest_distances_of_other_pairs_Å": {"K–K": 3.31, "Cd–Cd": 3.39, "Bi–Cd": 3.4, "K–Cd": 3.58, "K–Bi": 3.63}, "lowest_mixture_of_other_formulas": [{"formula": "K3BiO4", "space_group": "P-1", "share_of_atoms": 0.667, "formation_energy_eV_per_atom": -1.434, "structure_is_from": "the Materials Project"}, {"formula": "CdO", "space_group": "Fm-3m", "share_of_atoms": 0.333, "formation_energy_eV_per_atom": -1.257, "structure_is_from": "the Materials Project"}], "energy_above_that_mixture_meV_per_atom": -52}, "structure": {"cell": {"a": 5.889, "b": 10.199, "c": 6.398, "beta": 107.76}, "sites": [["K", "2a", 0, 0, 0], ["K", "4g", 0, 0.3244, 0], ["Bi", "2d", 0, 0.5, 0.5], ["Cd", "4h", 0, 0.166, 0.5], ["O", "4i", 0.2609, 0, 0.6949], ["O", "8j", 0.2172, 0.3472, 0.6915]], "relaxed_in": "r²SCAN", "before_relaxation": {"source": "a calculated one from the Alexandria database", "space_group": "C2/m", "cell": {"a": 5.992, "b": 10.385, "c": 6.487, "beta": 107.87}, "sites": [["K", "2a", 0, 0, 0], ["K", "4g", 0, 0.326, 0], ["Bi", "2d", 0, 0.5, 0.5], ["Cd", "4h", 0, 0.1661, 0.5], ["O", "4i", 0.2608, 0, 0.6956], ["O", "8j", 0.2181, 0.347, 0.693]]}}, "notes_on_the_results": {"notes": ["Through its 6 O, Bi shares edges with 6 Cd. Through its 6 O, Cd shares edges with 3 Bi and 3 Cd. That count leaves out K.", "The relaxed crystal is itself among the listed phases, one from Alexandria.", "No moments survive from a start with parallel spins.", "The band gap is indirect, from a point near k = (0.62, 0, 0.01) to Γ. The least direct gap lies at Γ. Here k is in the reciprocal axes of the conventional cell."]}, "run_times": {"relaxation_and_ground_state": ["The learned potential PET-MAD, first guess at the structure, which DFT may not use (12 atoms): 13 s on 4 vCPUs (Intel Xeon).", "r²SCAN single point, 3 runs (12 atoms): from 8 s (60 k-points, spin-polarised) to 18 s (192 k-points) on 4 vCPUs, summing to 37 s.", "r²SCAN relaxation (12 atoms, 60 k-points, 5 steps): 14 s on 4 vCPUs (Intel Xeon 6975P-C).", "r²SCAN single point with band energies, 2 runs (12 atoms, 60 k-points): 12 s (bands at 50 k-points) and 21 s (bands at 119 k-points) on 4 vCPUs.", "r²SCAN+SOC single point with band energies (12 atoms, 32 k-points, bands at 12 k-points): 12 s on 4 vCPUs (AMD EPYC 9R45).", "Together these used 7.3 vCPU-minutes."]}}